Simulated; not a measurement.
{"formula": "Bi2ZnFeO6", "space_group": "P4mm", "property": "magnetic ground state among collinear orders", "method": {"name": "r²SCAN+U (U = 2.5 eV on Fe)", "program": "dft", "known_error": "On oxides and halides with a U in our tests, it told rightly whether a magnet has a net moment or is an antiferromagnet in 158 of 184, missed measured ordered moments by 0.3 μB on average, and gave an order to 10 of 11 that really have none. Its competing phases and elements may have used any of our builds. Put on one zero, their energies agreed within 0.13 meV per atom in nine of ten, but about one magnetic run in fifty ended in another state."}, "notes": ["The moments are spins alone, and a site's is that within a sphere whose radius is about 0.4 of its atom's shortest bond.", "A label such as O1 counts that element's sites, in the structure's order.", "The values with spin–orbit coupling rest on a further run, with no atom moved and the spins started along c. All the others leave it out."], "caution": "Some of these results are doubtful; see the notes after them.", "values": {"magnetic_order": "antiferromagnetic", "kind_of_order_is_decided_in_this_method": true, "net_moment_μB_per_formula_unit": 0.0, "site_moments_μB": {"Fe": [3.37, -3.37], "O1": [0.1, -0.1], "O2": [0.27, -0.27]}, "with_spin_orbit": {"sizes_of_spin_moments_μB": {"Fe": 3.37, "O": {"from": 0.01, "to": 0.27}}}, "without_it_on_the_same_k_points": {"sizes_of_spin_moments_μB": {"Fe": 3.37, "O": {"from": 0.01, "to": 0.27}}}, "list_of_orders": [{"order": "the ground state's order (spins opposed in all of the Fe–Fe pairs at 4.78 Å and none at 5.20 Å)", "energy_meV_per_magnetic_atom": -15.4}, {"order": "parallel spins", "energy_meV_per_magnetic_atom": 0}, {"order": "spins opposed in all of the Fe–Fe pairs at 4.78 Å and half at 5.20 Å", "energy_meV_per_magnetic_atom": 11.1}, {"order": "spins opposed in none of the Fe–Fe pairs at 4.78 Å and half at 5.20 Å", "energy_meV_per_magnetic_atom": 18.0}]}, "structure": {"cell": {"a": 5.205, "c": 4.771}, "sites": [["Bi", "2c", 0.5, 0, 0], ["Zn", "1a", 0, 0, 0.4616], ["Fe", "1b", 0.5, 0.5, 0.4149], ["O", "1a", 0, 0, 0.858], ["O", "1b", 0.5, 0.5, 0.8047], ["O", "4d", 0.2561, 0.2561, 0.2935]], "relaxed_in": "r²SCAN+U (U = 2.5 eV on Fe)", "starting_structure": "a calculated one from the Alexandria database"}, "ground_state": {"method": "r²SCAN+U", "program": "dft", "energy_above_hull_meV_per_atom": 101}, "notes_on_the_results": {"notes": ["By their coarse meshes of k-points, the list's energies can be several meV off.", "Spins are opposed in all of the Fe–Fe pairs at 4.77 Å and in none at 5.21 Å. The spins form alternating (001) layers, 4.8 Å apart.", "This is the lowest state found from seven collinear starts. The list's distances and energies, per Fe, are from rougher runs with fewer k-points, on the structure relaxed from parallel spins. With the two compared states relaxed and with the full k-points, this state lies 16.0 meV per Fe below parallel spins. The list leaves out further states, from +22 up.", "The Fe ions lie on a symmetry axis and, by a rough count from the net moment, may have their d level partly filled, and no run started from a Jahn–Teller distortion that alternates from ion to ion. So r²SCAN+U could have missed a gap that needs such a distortion, or an order of the orbitals or charges.", "The electrons with a U may settle in several states, and this is the lowest that a search found in this cell.", "The crystal comes out as a metal with its U, which suits insulators: a U favours moments, and an order of charges or orbitals that would open a gap can be missed."]}}